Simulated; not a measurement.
{"formula": "Y3Mg3Rh2Cu", "space_group": "P-62m", "property": "optical response and colour of a metal", "method": {"name": "r²SCAN", "program": "dft", "known_error": "In our tests on 21 metals, its reflectance near 633 nm missed the measured one by 4 percentage points in the median, but by 19 to 28 in copper, TiN and AuAl₂, and in an earlier test by 38 in VN."}, "notes": ["The spectrum is that of independent particles, without local fields or spin–orbit coupling. The free electrons' damping isn't calculated, but taken as 0.1 eV. The transitions between bands are smeared by 0.1 eV, and their lifetimes, which would smooth peaks and dips, are left out.", "A reflectance is a flat surface's at normal incidence, and the colour is that of its mirror reflection in daylight. They and ε are means over polarisations. The film is free-standing and has that mean ε, and the sunlight is AM1.5G. The sphere is far smaller than the wavelength, and a value for a range is a mean over photon energy.", "The lowest plasmon is taken as the first energy at which ε₁ rises through zero with an ε₂ under 2, or under 5 if that zero is sharp. The strongest peak of energy loss can lie far higher. Over 8 eV ε₁ often grazes zero, so the plasmon can be many eV wide, and another zero could have counted. Its energy hasn't been tested against measurement."], "values": {"unscreened_plasma_energy_of_free_electrons_eV": 3.4, "least_unscreened_plasma_energy_over_polarisations_eV": 2.87, "polarisation_of_plasmon_and_onset": "along c", "lowest_plasmon_eV": 12.28, "interband_onset_eV": null, "reflectance_percent": {"450 nm": 59, "550 nm": 60, "633 nm": 59, "650 nm": 58}, "permittivity_at_633_nm": {"ε1": -4.8, "ε2": 20}, "interband_ε2": {"0.5 eV": 88, "0.75 eV": 50, "1 eV": 43, "1.25 eV": 37, "1.5 eV": 24, "2 eV": 19, "3 eV": 10, "5 eV": 4.3}, "plasmonic_quality_−ε1/ε2_at_633_nm": 0.24, "colour_CIELAB": {"L*": 82, "a*": -1, "b*": 2, "C*": 2}, "sunlight_absorbed_by_an_opaque_piece_percent": 35, "daylight_through_a_10_nm_film_percent": 24, "width_of_hyperbolic_range_eV": 0.0, "absorption_of_a_small_sphere_in_water_um2_per_um3": {"400 to 700 nm": 18, "700 to 1350 nm": 4.9}, "mean_interband_ε2_from_800_to_2500_nm": 44}, "structure": {"cell": {"a": 7.372, "c": 3.961}, "sites": [["Y", "3f", 0.4166, 0, 0], ["Mg", "3g", 0.7553, 0, 0.5], ["Rh", "2d", "1/3", "2/3", 0.5], ["Cu", "1a", 0, 0, 0]], "relaxed_in": "r²SCAN", "starting_structure": "a calculated one from the Open Quantum Materials Database"}, "ground_state": {"method": "r²SCAN", "program": "dft", "energy_above_hull_meV_per_atom": 4, "magnetic_order": "none"}, "notes_on_the_results": {"notes": ["The free electrons' plasma energy is 3.40 eV (2.9 across c and 4.3 along c). The plasmon is given for light polarised along c, where the crystal conducts best. With the transitions between bands, the lowest plasmon lies at 12.28 eV, where that polarisation's ε₁ rises through zero and ε₂, with the free electrons' part, is 0.77.", "For light polarised along c, the ε₂ of the transitions between bands is already over 1 at 0.3 eV, the lowest energy that is looked at, so no onset is given. A clear window, in which it stays under 1 just above the plasmon, is looked for only where the plasmon lies under 5 eV.", "The absorption of a small sphere of it in water has no strong, clear peak between 0.5 and 5 eV, but rises to 120 μm² per μm³ by 5 eV. The sphere's plasmon needs ε₁ near −3.5 and a small ε₂."]}, "run_times": {"this_property": ["r²SCAN single point with independent-particle optics (9 atoms, 396 k-points, 139 bands, k·p interpolation between the k-points): 1.8 min on 4 vCPUs (AMD EPYC)."]}}